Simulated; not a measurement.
{"material": "amorphous Nb₅₃Ta₄₇ oxide", "family": "optical oxide films and glasses", "design": {"base": "Nb", "second": "Ta", "second_percent": 47, "third": null, "third_percent": 0, "fourth": null, "fourth_percent": 0}, "nominal_atomic_percent": {"Nb": 15.14, "O": 71.43, "Ta": 13.43}, "method": "One cell of this glass, which learned potentials quenched from the melt and DFT then relaxed. One cell's values scatter about the glass's. Springs kept the hot anions from pairing. So fast a quench leaves more disorder than a real glass has, and the composition may really crystallise or unmix. VASP then calculated the cells in r²SCAN+rVV10 at one k-point, without spin. A cell counts as relaxed if no force is over 0.15 eV/Å. A learned potential proposes how the ions follow a strain or a field, and directions in which it slides are pinned. That can leave one cell's modulus a fifth too high. The moduli are Voigt's averages, an upper bound. Neighbours are counted within 1.32 times the cation's usual distance to its three nearest anions, and their means are over the cations. The mean bond length averages each kind of bond's median. The formation energy is from the elements' crystals and molecules, whose runs had their own cutoff and k-meshes, with no correction. The electrons' responses are plain r²SCAN's. The spectrum is of independent electrons on a finer mesh, with the empty bands raised by HSE06's shift. Tauc's line is fitted where α is 30,000 to 200,000 per cm, and no gap is given where it ends well below the cells' lowest transitions. The index is at 633 nm, from ε∞ in a finite field, with that spectrum's dispersion.", "check_against_measurements": {"summary": "Against measurements on dense films and bulk glasses of oxides and oxynitrides, this method's mean error, and its root-mean-square error in a change, were: density 1% low and 5% (45 cases); Young's modulus 18% low and 21% (29 cases); index 1% high and 3% (34 cases); dielectric constant κ 3% low and 37% (76 cases); Tauc gap 13% low and 23% (31 cases, and 1 with no value). Over amorphous materials of all sorts, they were 1% high and 2% for 50 bond lengths, and 1% high and 13% for 53 coordination numbers. No formation energy or thermal conductivity was compared.", "properties": {"density": {"bar": "met", "least_change_taken_as_resolved": "12%"}, "Young's modulus": {"bar": "missed, with an error in a change of 21% (23% among films), against a bar of 11% and 64% for predicting no change", "least_change_taken_as_resolved": "26%"}, "refractive index": {"bar": "missed, with an error in a change of 4.1% among films, against a bar of 3.5% and 19% for predicting no change", "least_change_taken_as_resolved": "7%"}, "dielectric constant κ": {"bar": "missed, with an error in a change of 37% (45% among films), against a bar of 15% and 90% for predicting no change", "least_change_taken_as_resolved": "57%"}, "Tauc gap": {"bar": "missed, with an error in a change of 23%, against a bar of 9% and 39% for predicting no change", "least_change_taken_as_resolved": "26%"}, "mean bond length": {"bar": "missed, with an error in a change of 2.7% among films, against a bar of 2% and 22% for predicting no change", "least_change_taken_as_resolved": "4%"}, "mean coordination number": {"bar": "missed, with an error in a change of 13% (15% among films), against a bar of 10% and 69% for predicting no change", "least_change_taken_as_resolved": "17%"}}}, "atoms_in_the_cell": {"Nb": 14, "O": 70, "Ta": 14}, "density_g_per_cm3": 5.513, "youngs_modulus_gpa": 67.216, "mean_coordination": 5.464, "mean_bond_length_angstrom": 1.943, "formation_energy_ev_per_atom": -2.917, "bulk_modulus_gpa": 46.928, "shear_modulus_gpa": 26.646, "failures": [], "structure_from_the_learned_potential": {"cubic_cell_side_angstrom": 11.432, "positions_angstrom": {"Nb": [[1.103, 2.639, 1.547], [10.471, 3.579, 8.384], [11.146, 5.423, 4.998], [4.562, 11.149, 5.56], [9.872, 4.811, 2.345], [3.02, 0.029, 8.941], [6.513, 0.025, 8.86], [2.687, 7.81, 5.075], [3.102, 4.672, 0.065], [7.976, 0.853, 5.608], [4.355, 4.821, 5.596], [6.534, 6.557, 9.312], [4.338, 1.425, 0.226], [2.398, 7.795, 10.234]], "O": [[3.043, 6.527, 0.179], [3.03, 8.529, 3.338], [1.363, 4.384, 0.77], [6.104, 1.964, 8.491], [7.463, 10.479, 4.802], [5.841, 3.034, 2.976], [10.264, 1.533, 8.362], [7.529, 9.793, 0.229], [10.734, 4.965, 9.566], [2.608, 5.089, 9.687], [3.923, 6.602, 6.006], [10.848, 6.932, 6.182], [4.715, 10.988, 7.615], [6.025, 4.782, 8.976], [3.222, 9.539, 8.998], [3.113, 4.283, 7.047], [1.547, 7.59, 8.468], [3.074, 2.633, 1.224], [0.846, 3.858, 4.804], [4.244, 9.116, 6.129], [0.605, 7.015, 10.869], [3.523, 3.311, 4.709], [1.293, 11.378, 8.281], [5.585, 8.912, 1.899], [10.363, 7.745, 8.902], [10.86, 3.254, 2.311], [10.65, 4.323, 6.778], [4.817, 0.428, 10.087], [7.94, 4.025, 2.18], [8.021, 8.735, 2.709], [6.023, 1.925, 0.684], [5.006, 5.506, 3.848], [4.172, 11.429, 1.451], [7.107, 6.383, 2.015], [8.299, 6.336, 9.514], [9.873, 5.354, 0.599], [0.936, 3.033, 8.744], [0.455, 1.431, 0.398], [5.934, 4.33, 6.37], [8.155, 1.663, 3.866], [3.745, 3.038, 10.34], [4.167, 7.38, 9.178], [9.485, 4.838, 4.383], [6.247, 7.527, 7.7], [7.918, 2.532, 6.447], [4.881, 4.784, 0.956], [8.738, 1.736, 0.905], [1.712, 10.357, 1.705], [9.135, 7.713, 0.221], [1.474, 8.778, 6.05], [6.248, 7.29, 11.035], [7.502, 11.351, 7.35], [1.479, 1.687, 3.187], [7.998, 0.379, 10.014], [7.339, 0.047, 2.054], [3.309, 1.702, 8.085], [6.122, 9.629, 9.139], [10.795, 9.929, 7.341], [1.586, 6.404, 4.751], [9.775, 0.421, 5.806], [5.849, 0.985, 5.51], [2.418, 0.371, 10.74], [8.559, 3.618, 8.752], [0.777, 1.538, 6.184], [4.931, 10.395, 3.806], [11.125, 5.998, 3.072], [1.135, 9.405, 10.519], [10.331, 10.748, 0.302], [3.012, 0.604, 5.266], [3.411, 8.932, 0.217]], "Ta": [[11.121, 0.393, 7.21], [2.719, 3.448, 8.655], [4.79, 8.797, 8.0], [10.271, 6.612, 10.476], [6.934, 3.433, 7.849], [7.376, 2.155, 2.247], [7.442, 7.976, 0.933], [3.75, 9.583, 1.875], [6.005, 4.884, 2.411], [1.927, 2.306, 4.868], [6.79, 10.041, 3.148], [0.881, 10.843, 0.184], [0.062, 8.174, 7.46], [8.571, 11.365, 0.293]]}}, "structure_relaxed_by_dft": {"cubic_cell_side_angstrom": 11.427, "positions_angstrom": {"Nb": [[1.09, 2.639, 1.563], [10.469, 3.573, 8.395], [11.124, 5.423, 4.999], [4.562, 11.161, 5.547], [9.849, 4.828, 2.348], [3.04, 0.02, 8.934], [6.504, 0.014, 8.862], [2.691, 7.814, 5.08], [3.106, 4.677, 0.076], [7.99, 0.847, 5.608], [4.355, 4.839, 5.598], [6.503, 6.546, 9.316], [4.329, 1.438, 0.222], [2.39, 7.783, 10.212]], "O": [[3.053, 6.522, 0.185], [3.025, 8.51, 3.331], [1.374, 4.392, 0.801], [6.093, 1.952, 8.476], [7.42, 10.489, 4.798], [5.838, 3.037, 2.981], [10.261, 1.521, 8.394], [7.532, 9.783, 0.23], [10.718, 4.955, 9.588], [2.603, 5.089, 9.692], [3.927, 6.614, 6.038], [10.829, 6.947, 6.171], [4.709, 10.969, 7.604], [6.0, 4.766, 8.998], [3.234, 9.512, 8.976], [3.118, 4.276, 7.041], [1.552, 7.578, 8.452], [3.07, 2.614, 1.231], [0.823, 3.857, 4.791], [4.247, 9.116, 6.095], [0.617, 7.023, 10.849], [3.511, 3.344, 4.69], [1.294, 11.359, 8.295], [5.585, 8.893, 1.899], [10.367, 7.738, 8.892], [10.841, 3.266, 2.301], [10.664, 4.327, 6.792], [4.821, 0.412, 10.071], [7.936, 4.011, 2.16], [8.016, 8.746, 2.711], [6.023, 1.935, 0.673], [5.018, 5.519, 3.854], [4.188, 11.416, 1.418], [7.163, 6.369, 2.037], [8.276, 6.337, 9.512], [9.878, 5.364, 0.609], [0.946, 3.034, 8.768], [0.458, 1.44, 0.386], [5.935, 4.336, 6.367], [8.13, 1.65, 3.864], [3.761, 3.033, 10.337], [4.188, 7.352, 9.176], [9.454, 4.852, 4.388], [6.246, 7.498, 7.684], [7.913, 2.521, 6.447], [4.893, 4.787, 0.96], [8.752, 1.732, 0.903], [1.728, 10.371, 1.701], [9.134, 7.713, 0.218], [1.474, 8.793, 6.042], [6.239, 7.26, 11.057], [7.491, 11.341, 7.342], [1.469, 1.681, 3.196], [7.985, 0.39, 10.01], [7.331, 0.051, 2.035], [3.303, 1.692, 8.066], [6.117, 9.605, 9.128], [10.764, 9.928, 7.346], [1.6, 6.392, 4.784], [9.792, 0.434, 5.799], [5.835, 1.004, 5.513], [2.439, 0.39, 10.734], [8.551, 3.628, 8.742], [0.793, 1.558, 6.218], [4.894, 10.411, 3.772], [11.134, 5.994, 3.085], [1.171, 9.411, 10.504], [10.342, 10.734, 0.288], [3.01, 0.62, 5.262], [3.411, 8.912, 0.219]], "Ta": [[11.127, 0.397, 7.23], [2.728, 3.443, 8.658], [4.793, 8.773, 7.972], [10.257, 6.619, 10.465], [6.923, 3.432, 7.849], [7.368, 2.14, 2.229], [7.432, 7.964, 0.945], [3.735, 9.578, 1.876], [6.017, 4.879, 2.418], [1.926, 2.317, 4.874], [6.765, 10.041, 3.132], [0.892, 10.854, 0.173], [0.064, 8.184, 7.439], [8.578, 11.354, 0.288]]}}, "run_times": ["melt and quench on the learned potential PET-MAD-S 1.6 (with VASP's single points, to correct its pressure), 5 runs (98 atoms): 7,313 to 8,286 s each on 4 vCPUs (AMD EPYC).", "r²SCAN+rVV10 relaxation in VASP, 6 runs (98 atoms): 342 to 1,581 s each on 16 vCPUs (AMD EPYC).", "r²SCAN response to a field in VASP, 4 runs (98 atoms): 1,328 to 3,802 s each on 16 vCPUs (AMD EPYC, Intel Xeon).", "r²SCAN response to a field in VASP (again, by damped steps, as the Born charges had missed their sum rule), 2 runs (98 atoms): 6,136 to 6,689 s each on 16 vCPUs (AMD EPYC).", "r²SCAN+rVV10 force constants in VASP, 4 runs (98 atoms): 572 to 1,196 s each on 16 vCPUs (AMD EPYC, Intel Xeon).", "r²SCAN+rVV10 elastic constants in VASP, 6 runs (98 atoms): 1,149 to 1,947 s each on 16 vCPUs (AMD EPYC, Intel Xeon).", "HSE06 levels in VASP, 4 runs (98 atoms): 222 to 351 s each on 16 vCPUs (AMD EPYC, Intel Xeon).", "r²SCAN optical spectrum in VASP, 4 runs (98 atoms): 706 to 1,105 s each on 16 vCPUs (AMD EPYC, Intel Xeon).", "melt and quench on the learned potential PET-MAD-S 1.6 (98 atoms): 7,165 s on 4 vCPUs (AMD EPYC)."]}